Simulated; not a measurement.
{"formula": "Ce2GeCl2", "space_group": "P-3m1", "property": "band gap", "method": {"name": "HSE06, without phonons or spin–orbit coupling", "program": "dft", "known_error": "We have no test on such magnets, and in our tests on 44 magnetic insulators of 3d metals HSE06 missed the measured gap by 0.7 eV on average."}, "notes": ["The least direct gap is taken within one spin.", "The remaining notes are on the crystal's structure and ground state.", "r²SCAN leaves the 4f electron of trivalent Ce at the Fermi level, which can make an insulator a metal. A partly filled 4f shell has several states in r²SCAN, and a calculation can end in one that is up to 0.1 eV per atom above the lowest.", "r²SCAN+rVV10 can choose the wrong magnetic order, or give one to a crystal that really has none."], "caution": "The crystal's structure or ground state is in some doubt; see the notes after the results.", "values": {"band_gap_eV": 0.63, "gap_type": "between opposite spins", "valence_top_at": "Γ", "conduction_bottom_at": "M", "least_direct_gap_eV": 0.86, "least_direct_gap_at": "M"}, "structure": {"cell": {"a": 4.352, "c": 8.748}, "sites": [["Ce", "2d", "1/3", "2/3", 0.1932], ["Ge", "1a", 0, 0, 0], ["Cl", "2d", "1/3", "2/3", 0.6379]], "relaxed_in": "r²SCAN+rVV10", "starting_structure": "a calculated one, made by putting other elements into a structure from the Materials Project or the Crystallography Open Database and relaxing it with the learned potential PET-OMat"}, "ground_state": {"method": "r²SCAN+rVV10", "program": "dft", "energy_above_hull_meV_per_atom": 0, "band_gap_eV": 0.18, "magnetic_order": "ferromagnetic", "kind_of_order_is_decided_in_this_method": false}, "notes_on_the_results": {"notes": ["The valence top is in the minority spin, and the conduction bottom in the other.", "The remaining notes are on the crystal's structure and ground state.", "The magnetic order is undecided, since the states that were compared may fill their orbitals differently."]}, "run_times": {"this_property": ["HSE06 single point with band energies, 3 runs (5 atoms, 75 k-points, spin-polarised): from 63 s to 3.0 min (both of those: bands at 5 k-points) on 16 vCPUs (Intel Xeon), summing to 5.4 min.", "PBEsol+U single point, 2 runs (5 atoms, 36 k-points, spin-polarised): 3 to 7 s each on 4 vCPUs.", "PBEsol+U search for the lowest filling of the orbitals (5 atoms, 36 k-points, spin-polarised, light settings): 19 s on 4 vCPUs (Intel Xeon Platinum 8259CL).", "Together these used 88 vCPU-minutes."]}}